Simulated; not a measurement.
{"formula": "CoSn4Bi", "space_group": "C2/c", "property": "Bader charges", "method": {"name": "r²SCAN, with Bader's analysis of the density", "program": "our DFT code", "known_error": "In our tests on over 100 crystals, our DFT code's and VASP's mean charges of an element differed by 0.01 e in the median, and by about 0.3 e at most, in perchlorates, where our DFT code's match a calculation with all the electrons."}, "notes": ["A Bader charge is not an oxidation state: in a salt it's usually smaller, and in an alloy it also counts how the atoms share the space.", "Our own script averages the atoms' charges, and gives any maximum of the density on a bond between two like atoms of a non-metal or metalloid to those atoms.", "Electrons between the atoms, as in an electride, count as an atom's unless the density has a maximum there.", "The values leave out spin–orbit coupling.", "The remaining notes are on the crystal's structure and ground state.", "r²SCAN puts the magnetic metals Cr, Fe and Co too low in energy beside many of their compounds, so one that has been made can seem unstable, most of all where that element is among its competing phases. r²SCAN puts grey tin, the reference for Sn, about 0.1 eV per atom too far below white tin, the metal (against the real difference in Mehl et al., arXiv:2010.07168). So a metal's formation energy can be about 0.1 eV too high for each Sn atom, as our fit to measured intermetallics also finds, with a wide scatter. That changes its energy above the hull only where elemental Sn is a competing phase.", "r²SCAN can give a metal moments that are too large, or that the real one lacks, and can choose the wrong order."], "caution": "The crystal's structure or ground state is in some doubt; see the notes after the results.", "structure": {"cell": {"a": 9.156, "b": 13.796, "c": 5.522, "beta": 115.75}, "sites": [["Co", "4e", 0, 0.0097, 0.25], ["Sn", "8f", 0.1102, 0.1555, 0.592], ["Sn", "8f", 0.2432, 0.439, 0.8271], ["Bi", "4e", 0, 0.3578, 0.25]], "relaxed_in": "r²SCAN", "starting_structure": "a calculated one from the Alexandria database"}, "values": {"mean_charges_e": {"Co": -0.49, "Sn": 0.12, "Bi": 0.0}, "mean_basin_volumes_Å3": {"Co": 13.8, "Sn": 27.5, "Bi": 33.1}}, "ground_state": {"method": "r²SCAN", "program": "our DFT code", "energy_above_hull_meV_per_atom": 197, "magnetic_order": "ferromagnetic", "kind_of_order_is_decided_in_this_method": false}, "notes_on_the_results": {"notes": ["The remaining notes are on the crystal's structure and ground state.", "The magnetic order is undecided, since the lowest states are too close to rank with confidence."]}, "run_times": {"this_property": ["Our DFT code, r²SCAN single point with Bader charges (12 atoms, 324 k-points, spin-polarised): 3.4 min on 16 vCPUs (Intel Xeon)."]}}